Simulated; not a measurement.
{"formula": "Cr3GaN", "space_group": "P2_1/m", "property": "plasma frequency and Fermi velocity", "method": {"name": "r²SCAN", "program": "The DFT code and BoltzTraP2 26.3.1", "known_error": "In our tests on 28 metals, its plasma frequencies missed the measured ones by 13% in the median and were mostly too high, most of all in the magnets Fe and FeSn, at 1.7 and 2.6 times the measured."}, "notes": ["BoltzTraP2 interpolated the bands from 1810 irreducible k-points. The sums over the Fermi surface are at 300 K, without spin–orbit coupling. The plasma frequency is Drude's, unscreened. All electrons are taken to have one mean free path λ, which isn't calculated. Correlations that make electrons heavier are left out.", "These are the figures of the magnetic order that is given, and can change much with that order.", "The remaining notes are on the crystal's structure and ground state.", "r²SCAN can give a metal moments that are too large, or that the real one lacks, and can choose the wrong order.", "r²SCAN's large moments on Cr made several metals' volumes over 5% too large in our tests."], "caution": "Some of these results are doubtful; see the notes after them.", "structure": {"cell": {"a": 2.823, "b": 8.069, "c": 5.551, "beta": 104.27}, "sites": [["Cr", "2e", 0.0817, 0.25, 0.0461], ["Cr", "4f", 0.3891, 0.0345, 0.7342], ["Ga", "2e", 0.7555, 0.25, 0.4845], ["N", "2a", 0, 0, 0]], "relaxed_in": "r²SCAN", "starting_structure": "a calculated one from the Alexandria database"}, "values": {"plasma_frequency_eV": 1.2, "rms_fermi_velocity_1e5_m_per_s": 1.93, "resistivity_times_mean_free_path_1e-16_ohm_m2": 70.0, "lowest_plasma_frequency_eV": 0.99, "highest_plasma_frequency_eV": 1.31, "resistivity_times_mean_free_path_along_best_axis_1e-16_ohm_m2": 60.6, "resistivity_times_mean_free_path_along_worst_axis_1e-16_ohm_m2": 96.2}, "ground_state": {"method": "r²SCAN", "program": "dft", "energy_above_hull_meV_per_atom": 62, "magnetic_order": "antiferromagnetic"}, "notes_on_the_results": {"notes": ["The plasma frequency is 1.31 eV at 4° from c, 1.29 at 4° from the normal to the bc plane and 0.99 along b, with a root mean square of 1.20. On their own k-mesh, these sums have 0.18 states per eV and atom at the Fermi level.", "The resistivity times λ is 60.6 × 10⁻¹⁶ Ω m² at 16° from a, 62.7 at 16° from the normal to the ab plane and 96.2 along b, with a harmonic mean of 70.0.", "In this method it has few carriers, whose number rests on a slight overlap of the bands, so these figures are only rough.", "The remaining notes are on the crystal's structure and ground state.", "The crystal's relaxation began in space group Cmcm with 10 atoms in the primitive cell, and didn't keep that symmetry.", "Another structure of this formula, one from the Materials Project in space group P-4m2, lies 18 meV per atom below the crystal.", "Against the structure on which the magnetic orders were first compared, the lowest one's relaxation strains the crystal by up to 3.1% and shifts atoms by up to 0.18 Å."]}, "run_times": {"this_property": ["r²SCAN single point with band energies, 11 runs (20 atoms, 360 k-points, spin-polarised): from 48 s (bands at 453 k-points) to 2.2 min (bands at 256 k-points) on 16 vCPUs, summing to 16 min.", "BoltzTraP2, band interpolation and Boltzmann transport, 4 runs (20 atoms, 16 bands): from 4 s (100 irreducible k-points) to 18 s (1,810 irreducible k-points) on 4 vCPUs (Intel Xeon), summing to 31 s.", "Together these used 4.3 vCPU-hours."]}}